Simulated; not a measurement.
{"material": "amorphous SiO₂/largely crystalline HfO₂ with an oxide layer of 75% Yb and 25% Ti", "family": "dipole layers between amorphous silica and largely crystalline hafnia", "design": {"dopant": "Ti", "codopant": "Yb", "share": 75}, "added_cations_1e14_per_cm2": {"Ti": 1.81, "Yb": 5.44}, "method": "Learned potentials made this structure. NEP89 quenched the two films, and PET-MAD relaxed them, and then, with every mass set to 25 u, melted the middle of the stack at 5000 K, held it at 3200 K for 4.5 ps, cooled it to 1400 K in 9 ps and then to 100 K, and relaxed it. r²SCAN in VASP at 420 eV (PAW, Γ point, dipole correction) then relaxed it for up to 12 steps, towards 0.12 eV/Å. Atoms tagged 0 stayed where the potentials put them, and those tagged 2 moved as one body. A threshold shift is the vacuum step of a blank, which is the same stack with a layer of HfO₂, less this stack's. The learned potential is poor for open 4f shells, so it melted Lu in place of Yb, and only the DFT relaxation tells the two apart. There Yb is trivalent, with its 4f electrons held in the core, so their levels are left out of the gap. Our DFT code has no PAW file of Eu, Gd or Yb with 4f in the core, so VASP calculated these cells. The undoped ones are our DFT code's.", "check_against_measurements": "This method missed its check: for six elements, differences between mean shifts were 0.32 V off, where 0.25 was allowed and predicting no change gives 0.44. That supports a large change's direction, and not its size. The other quantities are unchecked. Measured with Ti alone, in other stacks: about +0.25 V for 1 nm of its oxide (Maeng et al., Applied Physics Letters 96, 082905, 2010). No measured shift was compared for Yb.", "limits": "There is no silicon channel, gate metal or fixed charge, and the layer was put at the interface by hand. The potentials have no explicit long-range electrostatics. PET-MAD's energies favour large dipoles more than r²SCAN's do, so it probably exaggerates differences between layers. The slab's free faces can set its gap. The melt's height is fixed by an assumed volume for each oxide, which the added thickness mostly repeats.", "note": "This is one small glass. Its step scatters from glass to glass by 0.6 to 1.2 V, depending on the layer, so only the mean of many is a prediction. A state's shares are of its weight inside VASP's PAW spheres, and another division would give other shares.", "zero_of_the_shifts": "The blank only adds HfO₂ to HfO₂, which should shift nothing, yet its vacuum step lies 0.26 ± 0.05 V from that of the stack with no layer, for an unknown cause. So the zero of these shifts is unsure by about that much, and those from the blank were mostly more negative than the measured ones. This layer's mean shift is negative from the blank and positive from the stack with no layer, so the calculation doesn't show which way it moves a threshold.", "threshold_shift_of_all_cells_V": {"mean": -0.137, "standard_error": 0.068, "cells": 126, "mean_from_the_stack_with_no_layer": 0.123}, "r2SCAN": {"vacuum_step_hafnia_less_silica_eV": -1.819, "slab_gap_eV": 3.624, "highest_filled_state_shares": {"O": 0.91, "Si": 0.01, "Hf": 0.03, "Yb": 0.06, "Ti": 0.0}, "lowest_empty_state_shares": {"O": 0.09, "Si": 0.01, "Hf": 0.03, "Yb": 0.03, "Ti": 0.83}, "threshold_shift_V": 1.272, "largest_force_left_eV_per_angstrom": 0.187, "dopants": {"Ti": {"effective_coordination_number": 3.96, "oxygen_bond_angstrom": 1.825, "share_of_its_oxygens_on_Si": 0.5, "share_of_its_oxygens_on_Hf": 0.25}, "Yb": {"effective_coordination_number": 5.63, "oxygen_bond_angstrom": 2.219, "share_of_its_oxygens_on_Si": 0.58, "share_of_its_oxygens_on_Hf": 0.52}}, "Si_O_Si_bridges": 41, "oxygens_on_one_Si": 16, "O_O_bonds": 0}, "structure_from_the_learned_potentials": {"cell_angstrom": [10.5, 10.5, 29.0], "elements": "O O Si Si O O O O O Si O O O Si Si Si O O Si O Si O O Si O Si O Si O O O O O O O Si Si O Si O Si Si Si O O O Si Si O Si O O O O Si O O Si O O O O O O Si O O O O O Si O Hf O O O O Hf Hf Hf O O O O O Hf O Hf O Hf O O O O Hf Hf O O Hf O O O Hf Hf Hf O O O O Hf O O Hf O O Hf Hf O O O O O O O O Hf O Hf O O O O Hf O O O Hf Hf O Hf O O Hf O O O O Yb Ti O O Ti Yb Yb O O O O O O O O Yb Yb Yb", "tags": "010111000101001111101011001110110110000000100001010000011011101101010011221212221111212121112222121211121222112221121122122111121112122122211212111111111111111111111", "positions_angstrom": [[4.548, 9.423, 6.336], [9.872, 3.399, 9.452], [1.286, 8.733, 8.945], [0.446, 2.256, 10.019], [4.512, 6.216, 15.094], [3.756, 1.766, 11.056], [8.358, 1.677, 8.506], [8.595, 7.397, 7.8], [8.01, 4.345, 7.612], [4.846, 7.012, 10.151], [7.079, 8.586, 5.847], [10.227, 1.31, 11.257], [4.397, 6.359, 8.723], [4.321, 5.8, 7.227], [7.409, 0.089, 14.417], [2.863, 2.815, 12.093], [8.756, 8.771, 10.011], [6.672, 3.925, 12.205], [7.579, 7.87, 10.73], [0.946, 1.65, 8.488], [9.376, 7.45, 9.203], [2.76, 8.645, 8.258], [5.916, 1.204, 9.723], [4.6, 5.187, 16.372], [8.089, 6.135, 5.62], [7.242, 4.876, 6.267], [4.354, 6.26, 17.637], [4.587, 2.155, 9.745], [3.641, 8.856, 17.893], [6.336, 0.711, 5.364], [5.568, 5.894, 11.11], [1.563, 7.499, 13.54], [6.229, 2.314, 7.404], [6.144, 8.035, 9.993], [10.429, 2.133, 13.916], [0.662, 1.818, 6.878], [0.393, 9.435, 6.271], [3.767, 2.085, 8.338], [6.037, 2.273, 5.806], [2.039, 2.406, 6.302], [8.977, 3.139, 8.075], [6.831, 1.205, 8.404], [10.126, 0.81, 12.814], [0.237, 0.528, 5.972], [6.647, 10.227, 7.783], [4.456, 2.57, 5.665], [3.451, 2.866, 6.921], [7.964, 7.704, 15.045], [1.895, 8.942, 5.829], [0.296, 3.745, 13.607], [9.952, 2.892, 6.793], [6.951, 3.549, 5.295], [3.434, 4.455, 7.203], [9.718, 8.455, 5.677], [8.378, 7.651, 6.212], [5.162, 3.662, 9.925], [1.613, 2.929, 10.936], [3.227, 8.516, 6.684], [8.62, 0.43, 13.374], [9.734, 4.401, 12.67], [1.844, 3.952, 13.237], [3.613, 6.975, 6.356], [3.96, 4.067, 12.211], [3.596, 7.598, 10.913], [6.135, 9.835, 6.286], [8.487, 6.422, 10.189], [0.512, 7.299, 9.122], [7.616, 7.594, 12.283], [0.296, 9.447, 7.884], [5.799, 5.492, 6.661], [5.352, 4.311, 11.407], [1.376, 9.49, 10.326], [1.288, 0.288, 22.176], [5.123, 9.042, 21.696], [6.297, 7.468, 20.024], [10.419, 0.292, 23.648], [1.066, 7.255, 20.035], [9.125, 2.038, 23.276], [1.287, 7.288, 22.174], [9.125, 9.037, 23.278], [3.01, 1.754, 13.387], [7.939, 0.478, 15.96], [3.738, 7.239, 19.848], [8.218, 6.14, 14.502], [5.168, 7.291, 23.655], [7.594, 7.438, 18.369], [7.98, 0.288, 23.704], [5.078, 5.624, 19.607], [2.4, 2.038, 21.892], [10.253, 5.55, 19.483], [1.052, 3.752, 19.99], [6.22, 3.654, 20.001], [10.42, 7.291, 23.649], [7.979, 3.789, 23.703], [3.872, 9.037, 23.28], [6.536, 7.288, 22.181], [7.08, 8.966, 14.476], [10.372, 5.544, 21.691], [7.257, 0.253, 18.06], [7.648, 2.039, 21.892], [0.843, 0.073, 16.013], [8.776, 1.599, 18.266], [7.282, 3.65, 18.09], [1.287, 3.788, 22.175], [4.812, 9.06, 19.613], [7.979, 7.288, 23.705], [5.168, 0.29, 23.653], [7.648, 5.539, 21.891], [5.834, 4.238, 16.675], [4.756, 2.027, 19.535], [7.65, 9.038, 21.892], [5.168, 3.79, 23.655], [3.872, 5.538, 23.281], [9.258, 6.058, 17.451], [3.734, 0.246, 19.724], [3.872, 2.037, 23.281], [0.841, 8.792, 14.98], [1.304, 5.527, 18.104], [10.373, 9.043, 21.692], [5.122, 5.543, 21.697], [3.773, 4.032, 19.433], [10.419, 3.79, 23.647], [2.727, 3.789, 23.703], [6.354, 0.249, 19.968], [0.754, 2.361, 17.747], [10.239, 2.206, 19.558], [9.016, 3.932, 19.348], [6.537, 0.287, 22.181], [3.394, 2.023, 17.972], [6.123, 1.946, 18.01], [8.593, 3.602, 16.367], [2.728, 0.288, 23.703], [2.337, 7.309, 18.275], [10.372, 2.043, 21.69], [2.401, 9.039, 21.888], [0.565, 0.351, 19.952], [9.124, 5.538, 23.277], [6.536, 3.789, 22.181], [5.121, 2.044, 21.697], [2.308, 3.697, 18.062], [3.854, 10.351, 15.831], [2.726, 7.288, 23.702], [10.302, 8.936, 19.601], [2.4, 5.539, 21.89], [1.079, 8.894, 18.112], [9.497, 8.201, 15.303], [8.666, 9.324, 18.476], [8.042, 5.461, 12.237], [9.212, 5.216, 15.868], [0.314, 4.626, 15.079], [6.023, 0.817, 14.103], [4.169, 0.519, 14.104], [2.426, 5.784, 14.489], [9.86, 1.607, 16.188], [6.094, 9.054, 17.912], [6.846, 5.575, 18.562], [9.073, 7.182, 19.763], [7.062, 7.39, 16.367], [3.878, 9.498, 13.325], [2.172, 7.532, 16.068], [0.603, 10.073, 13.244], [3.133, 4.411, 16.291], [2.366, 8.808, 11.99], [2.465, 0.15, 17.548], [4.746, 8.293, 16.129]]}, "structure_after_r2SCAN": {"cell_angstrom": [10.5, 10.5, 29.0], "elements": "O O Si Si O O O O O Si O O O Si Si Si O O Si O Si O O Si O Si O Si O O O O O O O Si Si O Si O Si Si Si O O O Si Si O Si O O O O Si O O Si O O O O O O Si O O O O O Si O Hf O O O O Hf Hf Hf O O O O O Hf O Hf O Hf O O O O Hf Hf O O Hf O O O Hf Hf Hf O O O O Hf O O Hf O O Hf Hf O O O O O O O O Hf O Hf O O O O Hf O O O Hf Hf O Hf O O Hf O O O O Yb Ti O O Ti Yb Yb O O O O O O O O Yb Yb Yb", "tags": "010111000101001111101011001110110110000000100001010000011011101101010011221212221111212121112222121211121222112221121122122111121112122122211212111111111111111111111", "positions_angstrom": [[4.548, 9.423, 6.336], [9.89, 3.5, 9.379], [1.286, 8.733, 8.945], [0.463, 2.352, 9.898], [4.419, 6.447, 14.442], [3.774, 1.772, 11.055], [8.358, 1.677, 8.506], [8.595, 7.397, 7.8], [8.01, 4.345, 7.612], [4.866, 6.995, 10.158], [7.079, 8.586, 5.847], [10.202, 1.401, 11.004], [4.397, 6.359, 8.723], [4.321, 5.8, 7.227], [7.241, 0.361, 13.919], [2.809, 2.91, 11.965], [8.765, 8.861, 10.02], [6.669, 3.767, 12.072], [7.592, 7.981, 10.754], [0.946, 1.65, 8.488], [9.378, 7.522, 9.192], [2.76, 8.645, 8.258], [5.923, 1.197, 9.73], [4.522, 5.434, 15.73], [8.089, 6.135, 5.62], [7.242, 4.876, 6.267], [4.276, 6.508, 16.986], [4.592, 2.137, 9.723], [3.466, 9.062, 17.201], [6.336, 0.711, 5.364], [5.678, 5.854, 11.054], [1.358, 7.689, 13.089], [6.229, 2.314, 7.404], [6.133, 8.085, 10.078], [10.361, 2.267, 13.567], [0.662, 1.818, 6.878], [0.393, 9.435, 6.271], [3.767, 2.085, 8.338], [6.037, 2.273, 5.806], [2.039, 2.406, 6.302], [8.977, 3.139, 8.075], [6.831, 1.205, 8.404], [10.079, 0.911, 12.525], [0.237, 0.528, 5.972], [6.647, 10.227, 7.783], [4.456, 2.57, 5.665], [3.451, 2.866, 6.921], [7.716, 7.862, 14.15], [1.895, 8.942, 5.829], [0.244, 3.858, 13.227], [9.952, 2.892, 6.793], [6.951, 3.549, 5.295], [3.434, 4.455, 7.203], [9.718, 8.455, 5.677], [8.378, 7.651, 6.212], [5.136, 3.663, 9.839], [1.683, 2.995, 10.721], [3.227, 8.516, 6.684], [8.542, 0.554, 12.95], [9.711, 4.408, 12.194], [1.79, 4.081, 12.883], [3.613, 6.975, 6.356], [3.97, 4.104, 12.126], [3.641, 7.564, 10.981], [6.135, 9.835, 6.286], [8.443, 6.552, 10.214], [0.512, 7.299, 9.122], [7.623, 7.718, 12.355], [0.296, 9.447, 7.884], [5.799, 5.492, 6.661], [5.36, 4.262, 11.325], [1.378, 9.569, 10.264], [1.121, 0.534, 21.457], [4.956, 9.288, 20.978], [6.154, 7.713, 19.309], [10.252, 0.538, 22.93], [0.909, 7.505, 19.356], [8.958, 2.284, 22.557], [1.12, 7.534, 21.456], [8.958, 9.282, 22.56], [2.77, 1.846, 13.252], [7.756, 0.764, 15.433], [3.596, 7.472, 19.182], [8.091, 6.12, 14.033], [5.001, 7.537, 22.936], [7.451, 7.668, 17.602], [7.812, 0.534, 22.986], [4.955, 5.883, 18.905], [2.233, 2.284, 21.174], [10.079, 5.821, 18.813], [0.918, 4.002, 19.325], [6.064, 3.902, 19.323], [10.253, 7.537, 22.931], [7.812, 4.035, 22.984], [3.705, 9.283, 22.561], [6.369, 7.534, 21.462], [6.778, 9.299, 13.997], [10.205, 5.79, 20.973], [7.082, 0.48, 17.439], [7.481, 2.284, 21.174], [0.691, 0.239, 15.526], [8.611, 1.787, 17.723], [7.132, 3.873, 17.448], [1.12, 4.034, 21.456], [4.666, 9.258, 18.896], [7.812, 7.533, 22.987], [5.001, 0.536, 22.935], [7.481, 5.785, 21.173], [5.748, 4.466, 16.016], [4.595, 2.286, 18.852], [7.483, 9.283, 21.174], [5.001, 4.036, 22.936], [3.705, 5.784, 22.562], [9.119, 6.364, 16.87], [3.608, 0.464, 19.02], [3.706, 2.283, 22.563], [0.607, 8.907, 14.607], [1.134, 5.758, 17.454], [10.206, 9.288, 20.974], [4.955, 5.789, 20.979], [3.638, 4.316, 18.748], [10.252, 4.035, 22.929], [2.56, 4.035, 22.984], [6.192, 0.47, 19.306], [0.601, 2.623, 17.109], [10.102, 2.465, 18.889], [8.893, 4.176, 18.676], [6.37, 0.533, 21.463], [3.194, 2.292, 17.395], [5.966, 2.188, 17.371], [8.504, 3.776, 15.839], [2.56, 0.534, 22.985], [2.205, 7.509, 17.604], [10.205, 2.289, 20.972], [2.234, 9.284, 21.17], [0.477, 0.572, 19.209], [8.957, 5.784, 22.558], [6.369, 4.035, 21.462], [4.954, 2.289, 20.978], [2.152, 3.965, 17.423], [4.048, 10.902, 15.608], [2.56, 7.534, 22.984], [10.131, 9.157, 18.885], [2.233, 5.784, 21.172], [0.862, 9.008, 17.368], [9.24, 8.355, 14.57], [8.509, 9.548, 17.764], [7.945, 5.36, 12.003], [9.128, 5.394, 15.361], [0.246, 4.805, 14.612], [5.927, 1.182, 13.51], [4.142, 0.788, 13.869], [2.336, 6.009, 13.945], [9.721, 1.761, 15.692], [5.968, 9.267, 17.222], [6.74, 5.807, 17.903], [8.9, 7.45, 19.08], [6.866, 7.552, 15.584], [3.876, 9.525, 13.449], [1.998, 7.61, 15.498], [0.566, 10.202, 12.936], [3.047, 4.666, 15.695], [2.451, 9.002, 11.891], [2.311, 0.395, 17.068], [4.702, 8.577, 15.393]]}, "run_times": ["melt and quench of 2 cells with the learned potential PET-MAD, 64 runs (165 atoms): 2,220 to 6,643 s each on 4 vCPUs (AMD EPYC, Intel Xeon).", "r²SCAN relaxation in VASP, 127 runs (165 atoms): 1,233 to 15,288 s each on 16 vCPUs (AMD EPYC, Intel Xeon).", "HSE06 single point in VASP, 4 runs (165 atoms): 1,239 to 1,842 s each on 16 vCPUs (AMD EPYC, Intel Xeon)."]}